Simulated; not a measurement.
{"formula": "MnTiO3", "space_group": "R-3", "property": "an insulator's band gap by Slater's half-occupation idea, a semilocal stand-in for GW", "method": {"name": "the DFT-1/2 method, starting from the crystal as relaxed in r²SCAN+U (U = 1.7 eV on Mn and 1.4 eV on Ti)", "program": "VASP 6.6.1; Quantum ESPRESSO 7.5 for the free atoms' tabulated potentials", "run_in": "PBEsol-1/2", "in_general": "Ferreira, Marques and Teles's method (2008) adds to PBEsol the change in an atom's potential on losing half an electron, cut off to give the widest gap. It is self-consistent, without spin–orbit coupling. Quantum ESPRESSO's atomic code gives that change in the potential, and VASP the levels. Our own scripts trim the change, add it to the PAW data, choose the shells and radii, and find the band edges.", "caveats": ["Its base functional and its rule for d shells were kept here partly because the alternatives overshot measured gaps further, and this crystal may have been among those compared."]}, "caution": "Some of these results are doubtful; see the notes after them.", "structure": {"cell": {"a": 5.143, "c": 14.29}, "sites": [["Mn", "6c", 0, 0, 0.1408], ["Ti", "6c", 0, 0, 0.3525], ["O", "18f", 0.015, 0.3775, 0.9227]], "relaxed_in": "r²SCAN+U (U = 1.7 eV on Mn and 1.4 eV on Ti)", "starting_structure": "a measured one from the Crystallography Open Database"}, "values": {"band_gap_in_PBEsol-1/2_in_eV": 2.58, "excess_of_the_least_direct_gap_over_the_band_gap_in_PBEsol-1/2_in_eV": 0.01}, "notes_on_the_results": {"notes": ["Band gap in PBEsol-1/2, by VASP, on the structure and in the magnetic order that r²SCAN+U gave: 2.58 eV, indirect, from a point near k = (0.46, 0, 0.62) to a point near k = (0.51, −0.14, 0.28). At their nearest, the two edges' k-points lie 0.23 Å⁻¹ apart. The least direct gap is 2.59 eV, at a point near k = (0.51, −0.11, 0.3). Here k is in the reciprocal axes of the conventional cell.", "In plain PBEsol, the valence top's projection on the atoms' orbitals is 66% Mn d and 24% O p. O 2p came to hold a quarter of it once another shell had been corrected. Half an electron was taken from each of Mn 3d and O 2p.", "The radii were scanned on a coarser k-mesh, where plain PBEsol gives a gap of 1.50 eV. With Mn 3d's potential cut off at 1.03, 1.20 and 1.41 Å, the gap is 2.53, 2.59 and 2.52 eV, against 1.48 without it, so 1.19 Å was taken, at the peak of a curve through those. With O 2p's potential cut off at 1.17, 1.37 and 1.60 Å, the gap is 2.53, 2.59 and 2.52 eV, against 1.73 without it, so 1.36 Å was taken, at the peak of a curve through those.", "With the correction, the projection is 68% Mn d and 26% O p at the valence top, and 48% Mn d and 47% Ti d at the conduction bottom. Both edges have much Mn d in them. The correction lowers all of a shell's orbitals alike, so the method is unreliable for such a gap.", "The method is poor for magnets. In our tests the gaps of Fe₂O₃, MnO and NiO lay 0.6, 1.6 and 3.3 eV under the measured ones, Cr₂O₃'s wasn't widened, and CoO's and EuO's stayed closed. Both spins have the same correction here, but Doumont, Tran and Blaha (2019) did little better on the first five with one that depends on the spin.", "Band gap in r²SCAN+U itself, by our DFT code in the ground state: 2.64 eV, indirect, from a point near k = (0.43, −0.03, 0.73) to a point near k = (0.09, 0.39, 0.54).", "Moments within atomic spheres in PBEsol-1/2: Mn 4.19 μB (r²SCAN+U has 4.15)."], "on_the_method": {"caveats": ["With the correction, the projection is 68% Mn d and 26% O p at the valence top, and 48% Mn d and 47% Ti d at the conduction bottom. Both edges have much Mn d in them. The correction lowers all of a shell's orbitals alike, so the method is unreliable for such a gap.", "The method is poor for magnets. In our tests the gaps of Fe₂O₃, MnO and NiO lay 0.6, 1.6 and 3.3 eV under the measured ones, Cr₂O₃'s wasn't widened, and CoO's and EuO's stayed closed. Both spins have the same correction here, but Doumont, Tran and Blaha (2019) did little better on the first five with one that depends on the spin."]}}, "run_times": {"this_calculation": ["VASP, PBEsol-1/2 ground state and band-edge search, with the coarser runs that choose the correction (10 atoms, 98 k-points, spin-polarised): 11 min on 16 vCPUs (AMD EPYC)."]}}